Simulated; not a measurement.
{"formula": "SrAg2In", "space_group": "P6_3/mmc", "property": "electric field gradients and quadrupole couplings", "method": {"name": "r²SCAN", "program": "dft", "known_error": "In our tests on 74 crystals, 83 quadrupole couplings of various elements lay typically 10% from the measured ones, and within 25% four times in five, though small ones can be far off."}, "notes": ["The gradients are for atoms at rest. Vzz is the tensor's principal value of largest size. A coupling is the size of eQVzz/h, for the isotope's tabulated quadrupole moment Q (Stone, IAEA, INDC(NDS)-0833, 2021).", "Spin–orbit coupling is left out, which can move the gradients at and beside In. In our tests it moved some heavy elements' by next to nothing, and Bi's in Bi₂Se₃ by over half."], "caution": "Some of these results are doubtful; see the notes after them.", "structure": {"cell": {"a": 4.8, "c": 10.472}, "sites": [["Sr", "2c", "1/3", "2/3", 0.25], ["Ag", "4f", "1/3", "2/3", 0.5564], ["In", "2a", 0, 0, 0]], "relaxed_in": "r²SCAN", "starting_structure": "a calculated one from the Alexandria database"}, "values": {"sites": {"Sr": {"Vzz_1e21_V_per_m2": -2.99, "asymmetry": 0.0, "isotope": "87Sr", "quadrupole_coupling_size_MHz": 22.1, "highest_NQR_line_MHz": 3.68}, "Ag": {"Vzz_1e21_V_per_m2": 10.5, "asymmetry": 0.0}, "In": {"Vzz_1e21_V_per_m2": 13.0, "asymmetry": 0.0, "Vzz_axis": "along c", "isotope": "115In", "quadrupole_coupling_size_MHz": 243, "highest_NQR_line_MHz": 40.5}}}, "ground_state": {"method": "r²SCAN", "program": "dft", "energy_above_hull_meV_per_atom": 55, "magnetic_order": "none"}, "notes_on_the_results": {"notes": ["By Löwdin's projections, In's p orbital along the axis of Vzz holds 0.87 electrons, and the two across it 0.94 each on average. These counts move charge from anions to cations, so they compare only between sites with like neighbours, and to about 0.03 electron. In our tests an imbalance of under 0.2 electron followed the gradient poorly.", "At Sr and Ag, a coarser mesh of k-points may change the gradient by up to a quarter, or by 0.04 × 10²¹ V/m² where it is small.", "The remaining notes are on the crystal's structure and ground state.", "Another structure of this formula, one from Alexandria in space group Pnma, lies 14 meV per atom below the crystal."]}, "run_times": {"this_property": ["r²SCAN single point with electric field gradients (8 atoms, 2,312 k-points): 15 s on 16 vCPUs (Intel Xeon).", "r²SCAN single point with electric field gradients (8 atoms, 1,014 k-points): 52 s on 4 vCPUs (Intel Xeon).", "r²SCAN single point (8 atoms, 500 k-points): 10 s on 4 vCPUs (AMD EPYC).", "Together these used 8.1 vCPU-minutes."]}}